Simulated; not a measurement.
{"material": "amorphous SiO₂/largely crystalline HfO₂ with an oxide layer of 50% In and 50% Nb, at 10.9×10¹⁴ cations/cm²", "family": "thinner and thicker dipole layers between amorphous silica and largely crystalline hafnia", "design": {"dopant": "Nb", "codopant": "In", "share": 50, "cations": 12}, "added_cations_1e14_per_cm2": {"In": 5.44, "Nb": 5.44}, "method": "Learned potentials made this structure. NEP89 quenched the two films, and PET-MAD relaxed them, and then, with every mass set to 25 u, melted the middle of the stack at 5000 K, held it at 3200 K for 4.5 ps, cooled it to 1400 K in 9 ps and then to 100 K, and relaxed it. r²SCAN at 500 eV (PAW, Γ point, dipole correction) then relaxed it for up to 12 steps, towards 0.12 eV/Å. Atoms tagged 0 stayed where the potentials put them, and those tagged 2 moved as one body. The undoped stacks' and crystalline oxides' values were calculated beforehand in the DFT code, with the same PAW files. A threshold shift is the vacuum step of a blank, which is the same stack with a layer of HfO₂, less this stack's. The blank's layer has as many cations as this one. What HSE06 adds to the blank is taken from a blank with eight. No cell was tested for whether bonds still join the silica to the hafnia.", "check_against_measurements": "At this dose the method failed its check. With La, Al and Y, mean shifts from the blank were 0.37 V off, where predicting no shift gives 0.29, though the three came out in the measured order. From the stack with no layer, which wasn't the check's zero, they were 0.20 V off. The measured values were interpolated or scaled from other doses, and the other elements and quantities are unchecked at this one. No measured shift was compared for In. No measured shift was compared for Nb.", "limits": "There is no silicon channel, gate metal or fixed charge, and the layer was put at the interface by hand. The potentials have no explicit long-range electrostatics. PET-MAD's energies favour large dipoles more than r²SCAN's do, so it probably exaggerates differences between layers. The slab's free faces can set its gap. The melt's height is fixed by an assumed volume for each oxide, which the added thickness mostly repeats.", "note": "This is one small glass. Its step scatters from glass to glass by 0.6 to 1.2 V, depending on the layer, so only the mean of many is a prediction. A state's shares are as the DFT code divides it among the atoms, and another division would give other shares.", "zero_of_the_shifts": "The blank only adds HfO₂ to HfO₂, which should shift nothing, yet its vacuum step lies 0.41 ± 0.05 V from that of the stack with no layer, for an unknown cause. So the zero of these shifts is unsure by about that much, and those from the blank were mostly more negative than the measured ones. This layer's mean shift is negative from the blank and positive from the stack with no layer, so the calculation doesn't show which way it moves a threshold.", "threshold_shift_of_all_cells_V": {"mean": -0.185, "standard_error": 0.071, "cells": 127, "mean_from_the_stack_with_no_layer": 0.226}, "r2SCAN": {"vacuum_step_hafnia_less_silica_eV": -1.141, "slab_gap_eV": 2.813, "highest_filled_state_shares": {"O": 0.96, "Si": 0.02, "Hf": 0.0, "In": 0.02, "Nb": 0.0}, "lowest_empty_state_shares": {"O": 0.31, "Si": 0.01, "Hf": 0.02, "In": 0.02, "Nb": 0.65}, "threshold_shift_V": -0.883, "largest_force_left_eV_per_angstrom": 0.106, "dopants": {"In": {"effective_coordination_number": 4.25, "oxygen_bond_angstrom": 2.085, "share_of_its_oxygens_on_Si": 0.56, "share_of_its_oxygens_on_Hf": 0.33}, "Nb": {"effective_coordination_number": 4.48, "oxygen_bond_angstrom": 1.908, "share_of_its_oxygens_on_Si": 0.35, "share_of_its_oxygens_on_Hf": 0.42}}, "Si_O_Si_bridges": 38, "oxygens_on_one_Si": 20, "O_O_bonds": 0}, "structure_from_the_learned_potentials": {"cell_angstrom": [10.5, 10.5, 31.0], "elements": "O Si Si Si O O O Si O O O O O O O Si O O Si Si O O Si O O Si O O Si O Si O Si O Si O O O Si O O O O O Si Si O O O Si O O O O Si O O Si O O O O O Si O Si O Si Si Si O O O O O Hf O Hf O O Hf Hf Hf Hf Hf O O O Hf O O O O Hf O Hf O O O O O O O O O O O O O Hf O Hf Hf O Hf Hf O O O O Hf Hf O O O Hf O O Hf O Hf Hf Hf O O O Hf O O O O Hf O O O In O In O O Nb O O O O Nb O O O O O Nb In O In O O O O O In Nb O O In Nb O Nb O O", "tags": "111010100110101011000100100011101000011111101111011010101000010100111010111121111111212121222221221212221222122122211111211122211122221122122121111111111111111111111111111111111111", "positions_angstrom": [[2.818, 4.35, 10.615], [6.621, 9.531, 10.542], [1.645, 8.627, 12.2], [6.634, 8.382, 7.533], [0.247, 8.325, 17.072], [3.826, 2.789, 8.848], [6.521, 0.648, 10.809], [9.465, 2.589, 8.301], [0.504, 2.255, 7.837], [9.243, 0.679, 14.581], [2.315, 7.542, 9.11], [0.215, 10.23, 7.795], [5.207, 8.97, 11.116], [9.564, 5.928, 6.114], [6.482, 0.844, 15.963], [0.152, 10.073, 6.159], [6.692, 7.276, 13.094], [3.218, 1.868, 11.331], [8.408, 1.641, 5.864], [4.251, 2.934, 7.309], [5.741, 6.997, 7.535], [2.707, 3.79, 14.6], [5.97, 5.375, 7.456], [7.142, 5.053, 6.392], [7.84, 5.101, 14.055], [5.689, 0.572, 6.126], [8.088, 7.968, 6.99], [10.138, 7.206, 8.424], [10.362, 1.892, 10.821], [4.931, 6.024, 10.634], [5.987, 4.889, 10.455], [8.391, 1.663, 7.499], [3.794, 3.086, 10.419], [6.766, 9.087, 8.976], [2.854, 0.858, 6.172], [1.548, 0.157, 5.5], [4.211, 0.313, 5.456], [0.973, 0.964, 10.035], [0.805, 7.248, 9.588], [5.092, 6.99, 18.256], [5.299, 3.446, 10.926], [2.564, 9.995, 12.06], [0.513, 3.296, 11.265], [4.683, 4.481, 7.009], [5.875, 8.313, 14.045], [3.402, 2.429, 15.03], [2.691, 7.389, 12.282], [9.164, 2.261, 9.835], [3.076, 2.492, 6.247], [2.655, 1.011, 12.6], [7.247, 5.147, 11.451], [6.43, 4.784, 8.892], [0.638, 5.758, 10.245], [9.149, 4.119, 7.905], [7.658, 6.052, 12.712], [2.651, 0.53, 7.782], [0.632, 8.846, 13.406], [9.586, 7.378, 6.891], [9.504, 0.503, 5.466], [8.792, 3.213, 5.466], [6.974, 1.133, 5.276], [0.611, 8.34, 10.876], [6.045, 9.573, 6.621], [5.892, 2.088, 16.763], [5.433, 1.809, 7.163], [8.686, 4.574, 6.411], [9.737, 1.172, 12.124], [10.205, 1.624, 13.645], [1.356, 4.675, 11.172], [1.196, 0.878, 8.416], [9.912, 3.095, 14.129], [10.424, 8.464, 5.994], [6.685, 7.786, 20.369], [8.602, 8.591, 14.575], [5.094, 5.185, 21.68], [8.491, 6.627, 20.463], [10.206, 1.283, 23.909], [3.232, 3.967, 21.563], [4.857, 7.934, 22.048], [8.445, 2.649, 22.077], [5.066, 1.398, 20.297], [10.217, 3.999, 21.596], [10.237, 9.277, 21.606], [6.669, 9.318, 21.624], [6.706, 5.062, 25.298], [1.43, 2.684, 22.038], [4.957, 9.014, 25.662], [4.988, 1.555, 18.014], [4.957, 7.646, 24.192], [3.768, 10.411, 19.572], [3.201, 3.811, 23.712], [6.705, 6.529, 23.903], [10.209, 3.811, 23.715], [10.205, 5.06, 25.3], [3.204, 1.282, 23.906], [8.384, 1.355, 20.485], [4.953, 3.764, 25.662], [1.458, 9.01, 25.664], [1.479, 5.138, 21.832], [10.205, 6.53, 23.907], [10.323, 7.961, 20.002], [1.458, 3.764, 25.674], [1.455, 0.953, 25.724], [8.455, 0.957, 25.723], [4.909, 10.47, 21.804], [8.452, 6.208, 25.721], [6.713, 3.809, 23.714], [4.957, 0.955, 25.716], [8.398, 5.169, 21.892], [4.956, 2.396, 24.191], [6.713, 9.059, 23.709], [3.008, 5.852, 14.044], [1.455, 7.645, 24.189], [1.454, 6.207, 25.721], [8.456, 7.647, 24.19], [1.518, 6.49, 20.339], [5.012, 2.663, 22.014], [6.762, 0.132, 20.043], [6.947, 3.342, 16.789], [1.414, 7.897, 22.042], [10.206, 10.307, 25.295], [3.216, 9.279, 21.532], [1.458, 10.374, 21.38], [3.324, 6.283, 16.025], [3.207, 6.531, 23.907], [6.708, 10.31, 25.294], [10.208, 9.06, 23.708], [3.263, 2.51, 20.113], [6.739, 4.028, 21.565], [8.586, 7.916, 22.046], [1.455, 2.398, 24.198], [8.458, 2.4, 24.196], [3.205, 10.307, 25.293], [8.461, 3.765, 25.673], [8.39, 7.456, 18.416], [1.411, 6.07, 18.225], [3.204, 5.059, 25.298], [6.709, 1.281, 23.904], [3.146, 7.866, 20.115], [4.957, 6.207, 25.724], [8.459, 9.014, 25.665], [4.877, 6.703, 20.312], [3.205, 9.059, 23.707], [8.478, 9.99, 17.126], [6.065, 5.756, 16.127], [9.312, 8.628, 12.564], [6.593, 2.719, 13.739], [3.86, 7.66, 10.436], [9.337, 5.487, 16.84], [6.777, 2.636, 20.067], [4.714, 7.4, 16.523], [6.99, 5.318, 19.691], [9.638, 10.34, 19.672], [1.007, 6.077, 15.028], [10.069, 2.544, 20.075], [6.231, 4.229, 14.766], [2.889, 1.392, 16.151], [6.272, 8.429, 15.68], [3.688, 9.085, 16.95], [9.223, 6.479, 12.553], [1.342, 1.394, 13.476], [7.881, 10.07, 15.332], [10.15, 5.03, 13.807], [4.838, 2.902, 15.718], [1.394, 1.534, 20.138], [10.157, 5.438, 20.124], [4.398, 7.684, 14.273], [7.966, 8.937, 11.192], [1.462, 5.157, 12.709], [8.504, 10.452, 21.937], [7.383, 5.308, 17.664], [3.27, 0.236, 17.717], [6.345, 9.863, 13.69], [1.557, 0.441, 18.295], [5.917, 1.182, 12.623], [9.481, 8.938, 18.327], [3.859, 1.41, 13.698], [0.407, 6.434, 16.8], [4.887, 4.98, 13.801], [3.241, 5.363, 20.067]]}, "structure_after_r2SCAN": {"cell_angstrom": [10.5, 10.5, 31.0], "elements": "O Si Si Si O O O Si O O O O O O O Si O O Si Si O O Si O O Si O O Si O Si O Si O Si O O O Si O O O O O Si Si O O O Si O O O O Si O O Si O O O O O Si O Si O Si Si Si O O O O O Hf O Hf O O Hf Hf Hf Hf Hf O O O Hf O O O O Hf O Hf O O O O O O O O O O O O O Hf O Hf Hf O Hf Hf O O O O Hf Hf O O O Hf O O Hf O Hf Hf Hf O O O Hf O O O O Hf O O O In O In O O Nb O O O O Nb O O O O O Nb In O In O O O O O In Nb O O In Nb O Nb O O", "tags": "111010100110101011000100100011101000011111101111011010101000010100111010111121111111212121222221221212221222122122211111211122211122221122122121111111111111111111111111111111111111", "positions_angstrom": [[2.877, 4.264, 10.683], [6.69, 9.43, 10.56], [1.713, 8.505, 12.169], [6.634, 8.382, 7.533], [0.407, 8.139, 17.02], [3.826, 2.789, 8.848], [6.596, 0.538, 10.844], [9.465, 2.589, 8.301], [0.504, 2.255, 7.837], [9.359, 0.489, 14.554], [2.369, 7.474, 9.088], [0.215, 10.23, 7.795], [5.295, 8.837, 11.149], [9.564, 5.928, 6.114], [6.594, 0.667, 15.888], [0.152, 10.073, 6.159], [6.816, 7.096, 13.064], [3.286, 1.758, 11.296], [8.408, 1.641, 5.864], [4.251, 2.934, 7.309], [5.741, 6.997, 7.535], [2.808, 3.608, 14.533], [5.97, 5.375, 7.456], [7.142, 5.053, 6.392], [7.97, 4.919, 13.994], [5.689, 0.572, 6.126], [8.088, 7.968, 6.99], [10.138, 7.206, 8.424], [10.368, 1.869, 10.823], [4.994, 5.936, 10.759], [6.037, 4.806, 10.469], [8.391, 1.663, 7.499], [3.847, 3.011, 10.428], [6.766, 9.087, 8.976], [2.854, 0.858, 6.172], [1.548, 0.157, 5.5], [4.211, 0.313, 5.456], [0.981, 0.95, 10.032], [0.85, 7.179, 9.552], [5.286, 6.768, 18.194], [5.362, 3.353, 10.897], [2.636, 9.866, 11.982], [0.528, 3.262, 11.279], [4.683, 4.481, 7.009], [5.994, 8.124, 14.01], [3.5, 2.253, 14.986], [2.765, 7.278, 12.252], [9.176, 2.256, 9.836], [3.076, 2.492, 6.247], [2.728, 0.871, 12.54], [7.354, 5.006, 11.399], [6.43, 4.784, 8.892], [0.713, 5.675, 10.186], [9.149, 4.119, 7.905], [7.79, 5.886, 12.666], [2.651, 0.53, 7.782], [0.712, 8.727, 13.38], [9.586, 7.378, 6.891], [9.504, 0.503, 5.466], [8.792, 3.213, 5.466], [6.974, 1.133, 5.276], [0.664, 8.24, 10.857], [6.045, 9.573, 6.621], [6.005, 1.913, 16.693], [5.433, 1.809, 7.163], [8.686, 4.574, 6.411], [9.758, 1.133, 12.12], [10.29, 1.482, 13.642], [1.401, 4.621, 11.172], [1.196, 0.878, 8.416], [10.06, 2.932, 14.213], [10.424, 8.464, 5.994], [6.879, 7.596, 20.306], [8.716, 8.395, 14.568], [5.279, 4.997, 21.62], [8.67, 6.431, 20.414], [10.396, 1.098, 23.845], [3.42, 3.78, 21.499], [5.047, 7.748, 21.976], [8.624, 2.467, 22.009], [5.248, 1.202, 20.237], [10.398, 3.811, 21.537], [10.421, 9.094, 21.55], [6.853, 9.127, 21.562], [6.896, 4.877, 25.233], [1.62, 2.494, 21.971], [5.147, 8.829, 25.598], [5.12, 1.364, 17.948], [5.147, 7.461, 24.127], [3.93, 10.224, 19.515], [3.391, 3.626, 23.648], [6.895, 6.344, 23.839], [10.399, 3.626, 23.65], [10.395, 4.875, 25.236], [3.393, 1.097, 23.842], [8.567, 1.167, 20.426], [5.142, 3.58, 25.598], [1.648, 8.825, 25.599], [1.664, 4.946, 21.769], [10.394, 6.345, 23.843], [10.508, 7.783, 19.933], [1.647, 3.579, 25.61], [1.644, 0.768, 25.66], [8.645, 0.772, 25.659], [5.09, 10.284, 21.741], [8.642, 6.023, 25.657], [6.902, 3.624, 23.65], [5.146, 0.77, 25.652], [8.57, 4.988, 21.838], [5.146, 2.211, 24.126], [6.903, 8.874, 23.644], [3.128, 5.689, 14.011], [1.645, 7.46, 24.125], [1.644, 6.022, 25.657], [8.646, 7.462, 24.125], [1.706, 6.3, 20.286], [5.202, 2.472, 21.947], [6.943, -0.067, 19.985], [7.051, 3.162, 16.747], [1.599, 7.713, 21.976], [10.395, 10.122, 25.23], [3.4, 9.086, 21.47], [1.645, 10.189, 21.326], [3.471, 6.077, 15.981], [3.397, 6.346, 23.843], [6.898, 10.126, 25.229], [10.398, 8.875, 23.643], [3.452, 2.327, 20.047], [6.917, 3.834, 21.502], [8.779, 7.735, 21.976], [1.645, 2.213, 24.134], [8.647, 2.215, 24.132], [3.394, 10.122, 25.229], [8.65, 3.58, 25.609], [8.614, 7.226, 18.341], [1.557, 5.867, 18.182], [3.394, 4.874, 25.234], [6.899, 1.096, 23.84], [3.334, 7.674, 20.051], [5.147, 6.022, 25.66], [8.649, 8.829, 25.6], [5.065, 6.507, 20.252], [3.395, 8.874, 23.642], [8.586, 9.786, 17.114], [6.208, 5.573, 16.058], [9.383, 8.477, 12.548], [6.737, 2.552, 13.706], [3.927, 7.563, 10.423], [9.461, 5.232, 16.747], [6.957, 2.44, 19.997], [4.838, 7.224, 16.484], [7.159, 5.125, 19.64], [9.82, 10.152, 19.621], [1.146, 5.905, 15.038], [10.25, 2.356, 20.023], [6.348, 4.061, 14.721], [3.003, 1.21, 16.107], [6.38, 8.235, 15.647], [3.826, 8.886, 16.917], [9.345, 6.332, 12.522], [1.416, 1.226, 13.421], [8.006, 9.881, 15.32], [10.238, 4.876, 13.848], [4.946, 2.721, 15.654], [1.581, 1.35, 20.079], [10.336, 5.25, 20.078], [4.518, 7.49, 14.231], [8.055, 8.813, 11.15], [1.508, 5.094, 12.71], [8.69, 10.276, 21.886], [7.514, 5.138, 17.606], [3.417, 0.05, 17.669], [6.474, 9.669, 13.672], [1.708, 0.231, 18.253], [6.003, 0.997, 12.672], [9.657, 8.752, 18.283], [3.939, 1.231, 13.652], [0.511, 6.233, 16.79], [4.997, 4.79, 13.753], [3.423, 5.171, 20.005]]}, "run_times": ["melt and quench of 2 cells with the learned potential PET-MAD, 64 runs (180 atoms): 2,372 to 5,645 s each on 4 vCPUs (AMD EPYC, Intel Xeon).", "r²SCAN relaxation, 128 runs (180 atoms): 135 to 1,018 s each on 16 vCPUs (AMD EPYC, Intel Xeon).", "HSE06 single point, 4 runs (180 atoms): 771 to 895 s each on 16 vCPUs (AMD EPYC)."]}